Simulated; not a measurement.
{"formula": "Tl2Te", "space_group": "C2/c", "property": "relaxed structure and ground state", "method": {"name": "optB88-vdW", "program": "VASP 6.6.1", "in_general": "The crystal is relaxed with density functional theory in VASP, a plane-wave PAW code, using optB88-vdW, a nonlocal van der Waals functional, with spin. DFT starts from a learned potential's guess (PET-MAD or PET-OMat) where that lies near the starting structure, and from the starting structure too where the guess goes far. A few collinear magnetic orders are tried wherever a moment survives, and the relaxation keeps the starting symmetry unless such an order lowers it. All this is at 0 K, for perfectly ordered crystals, without zero-point energy, spin–orbit coupling or a Hubbard U. VASP gives the energies, forces and stresses, and our own optimiser moves the atoms and the cell, with the stress corrected for the finite cutoff.", "caveats": ["Spin–orbit coupling, which is left out, may narrow or close this gap. In our tests on 202 insulators with thallium, pooled over methods from PBE and r²SCAN to hybrids and G₀W₀, it took 0.15 eV off the gap in the median, and up to 1.0."]}, "values": {"volume_Å3_per_atom": 34.66, "density_g_per_cm3": 8.56, "formation_energy_eV_per_atom": -0.301, "band_gap_eV": 0.63, "least_direct_gap_eV": 0.69, "magnetic_order": "none"}, "structure": {"cell": {"a": 16.057, "b": 9.13, "c": 31.739, "beta": 100.45}, "sites": [["Tl", "8f", 0.0045, 0.2317, 0.1447], ["Tl", "8f", 0.0428, 0.2657, 0.8089], ["Tl", "8f", 0.0837, 0.1038, 0.587], ["Tl", "8f", 0.0837, 0.4174, 0.9297], ["Tl", "8f", 0.1062, 0.4341, 0.2405], ["Tl", "8f", 0.1318, 0.4722, 0.0381], ["Tl", "8f", 0.1409, 0.0773, 0.0006], ["Tl", "8f", 0.1472, 0.0514, 0.6967], ["Tl", "8f", 0.1974, 0.0917, 0.3126], ["Tl", "8f", 0.2115, 0.2327, 0.4381], ["Tl", "8f", 0.2195, 0.2341, 0.1213], ["Te", "4e", 0, 0.0957, 0.25], ["Te", "8f", 0.0344, 0.2442, 0.4839], ["Te", "8f", 0.0997, 0.4231, 0.6302], ["Te", "8f", 0.1152, 0.0711, 0.8956], ["Te", "8f", 0.1632, 0.4271, 0.3528], ["Te", "8f", 0.2327, 0.2571, 0.7741]], "relaxed_in": "optB88-vdW", "starting_structure": "a measured one from the Crystallography Open Database", "before_relaxation": {"space_group": "C2/c", "cell": {"a": 15.662, "b": 8.987, "c": 31.196, "beta": 100.76}, "sites": [["Tl", "8f", 0.0086, 0.2388, 0.1425], ["Tl", "8f", 0.0395, 0.2594, 0.8078], ["Tl", "8f", 0.083, 0.0902, 0.5849], ["Tl", "8f", 0.083, 0.4103, 0.9298], ["Tl", "8f", 0.1055, 0.4425, 0.2383], ["Tl", "8f", 0.1348, 0.4749, 0.036], ["Tl", "8f", 0.1456, 0.0757, 0.0003], ["Tl", "8f", 0.1486, 0.0452, 0.695], ["Tl", "8f", 0.195, 0.0964, 0.3124], ["Tl", "8f", 0.2144, 0.2439, 0.4379], ["Tl", "8f", 0.2205, 0.2372, 0.1204], ["Te", "4e", 0, 0.0988, 0.25], ["Te", "8f", 0.0317, 0.2437, 0.4825], ["Te", "8f", 0.1048, 0.41, 0.6284], ["Te", "8f", 0.1131, 0.0634, 0.895], ["Te", "8f", 0.1584, 0.434, 0.3511], ["Te", "8f", 0.2307, 0.2498, 0.774]]}}, "measured": ["Measured at 293 K: a = 15.662 Å, b = 8.987 Å, c = 31.196 Å and β = 100.76° (Černý et al., Acta Crystallographica C, 2002; COD 2012689). The relaxed volume is 6.1% larger. In the measured cell, the relaxed fractional coordinates put every atom within 0.16 Å of its measured place."], "notes_on_the_results": {"notes": ["Relaxed Tl₂Te: space group C2/c, 66 atoms in the primitive cell, 34.66 Å³ per atom, 8.56 g/cm³", "Neighbours: Tl1 has 4 Te at 3.24 to 3.58 Å and 3 Tl (1 at 3.64, 1 at 3.66 and 1 at 3.68 Å) [TlTe₄, with angles of 84 to 151°; 1 more Te at 4.02 Å]. Tl2 and Tl5 have 5 Te at 3.22 to 3.79 Å and 4 Tl at 3.57 to 3.79 Å. Tl3 has 3 Te (1 at 3.21, 1 at 3.35 and 1 at 3.47 Å) and 2 Tl at 3.47 and 3.48 Å [TlTe₃, with angles of 91, 93 and 97°; 2 more Te at 4.15 to 4.18 Å]. Tl4 has 5 Te at 3.20 to 3.94 Å and 8 Tl at 3.43 to 4.08 Å. Tl6 has 3 Te (1 at 3.20, 1 at 3.34 and 1 at 3.36 Å) and 3 Tl (1 at 3.43, 1 at 3.45 and 1 at 3.51 Å). Tl7 has 3 Te (1 at 3.28, 1 at 3.31 and 1 at 3.39 Å) and 4 Tl at 3.47 to 3.85 Å. Tl8 has 4 Te at 3.20 to 3.68 Å and 3 Tl (1 at 3.48, 1 at 3.60 and 1 at 3.64 Å) [TlTe₄, all to one side, with angles of 71 to 159°; 1 more Te at 4.00 Å]. Tl9 has 6 Te at 3.40 to 3.49 Å [TlTe₆ octahedron, angles 86 to 92°]. Tl10 has 3 Te (1 at 3.21, 1 at 3.34 and 1 at 3.42 Å) and 6 Tl at 3.45 to 3.95 Å. Tl11 has 4 Te at 3.27 to 3.71 Å and 2 Tl at 3.51 and 3.66 Å [TlTe₄, all to one side, with angles of 76 to 162°]. Te1 has 10 Tl at 3.42 to 3.79 Å. Te2 has 9 Tl at 3.31 to 4.02 Å. Te3 has 8 Tl at 3.20 to 3.72 Å. Te4 and Te6 have 8 Tl at 3.20 to 3.53 Å. Te5 has 8 Tl at 3.21 to 3.68 Å.", "DFT ends in this structure both from the starting structure and from a learned potential's guess.", "Formation energy: −0.301 eV per atom, from hcp Tl (space group P6_3/mmc) and trigonal Te (space group P3_121).", "Magnetism: no moments survive from a start with parallel spins.", "Band gap (optB88-vdW): 0.63 eV, indirect, from Γ to the zone-boundary point k = (1, 0, 0). The least direct gap is 0.69 eV, at Γ. Spin–orbit coupling, which is left out, may narrow or close this gap. In our tests on 202 insulators with thallium, pooled over methods from PBE and r²SCAN to hybrids and G₀W₀, it took 0.15 eV off the gap in the median, and up to 1.0. Here k is in the reciprocal axes of the conventional cell."]}, "run_times": {"this_calculation": ["The learned potential PET-MAD, first guess at the structure, which DFT may not use (66 atoms): 12 s on 4 vCPUs (Intel Xeon).", "VASP, optB88-vdW single point, 2 runs (66 atoms, 4 k-points, spin-polarised, light settings): 23 to 37 min each on 32 vCPUs.", "The learned potential PET-OMat, finite-difference Hessian to precondition DFT's relaxation, 3 runs (66 atoms): 23 to 29 s each on 4 vCPUs, summing to 77 s.", "VASP, optB88-vdW relaxation, 3 runs (66 atoms): from 2.0 h (12 k-points, 4 steps) to 2.9 h (4 k-points, 5 steps) on 32 vCPUs, summing to 7.6 h.", "VASP, optB88-vdW single point with band energies (66 atoms, 12 k-points, bands at 53 k-points): 2.7 h on 32 vCPUs (AMD EPYC).", "Together these used 361 vCPU-hours."]}}